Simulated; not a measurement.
{"formula": "Ba2CePaO6", "space_group": "Fm-3m", "property": "Bader charges", "method": {"name": "r²SCAN, with Bader's analysis of the density", "program": "our DFT code", "known_error": "In our tests on over 100 crystals, our DFT code's and VASP's mean charges of an element differed by 0.01 e in the median, and by about 0.3 e at most, in perchlorates, where our DFT code's match a calculation with all the electrons."}, "notes": ["A Bader charge is not an oxidation state: in a salt it's usually smaller, and in an alloy it also counts how the atoms share the space.", "Our own script averages the atoms' charges, and gives any maximum of the density on a bond between two like atoms of a non-metal or metalloid to those atoms.", "The values leave out spin–orbit coupling.", "The remaining notes are on the crystal's structure and ground state.", "Few compounds of Pa have been made, so a missing competing phase is likelier than usual.", "r²SCAN leaves the 4f electron of trivalent Ce at the Fermi level, which can make an insulator a metal. A partly filled 4f shell has several states in r²SCAN, and a calculation can end in one that is up to 0.1 eV per atom above the lowest.", "Beside the open 4f shell of trivalent Ce, Eu or Yb, the gap in r²SCAN usually opens at the 4f levels, and was 4 to 8 times too narrow in our tests on five oxides.", "r²SCAN can choose the wrong magnetic order, or give one to a crystal that really has none."], "caution": "The crystal's structure or ground state is in some doubt; see the notes after the results.", "structure": {"cell": {"a": 8.985}, "sites": [["Ba", "8c", 0.25, 0.25, 0.25], ["Ce", "4a", 0, 0, 0], ["Pa", "4b", 0.5, 0.5, 0.5], ["O", "24e", 0.2588, 0, 0]], "relaxed_in": "r²SCAN", "starting_structure": "a calculated one from the Materials Project"}, "values": {"mean_charges_e": {"Ba": 1.6, "Ce": 2.08, "Pa": 2.88, "O": -1.36}, "mean_basin_volumes_Å3": {"Ba": 26.3, "Ce": 16.9, "Pa": 15.2, "O": 16.1}}, "ground_state": {"method": "r²SCAN", "program": "our DFT code", "energy_above_hull_meV_per_atom": 70, "magnetic_order": "ferromagnetic", "kind_of_order_is_decided_in_this_method": false}, "notes_on_the_results": {"notes": ["The remaining notes are on the crystal's structure and ground state.", "The crystal lies 70 meV per atom above another structure of this formula, one built by analogy with a form of Ba₂LaTaO₆, in space group P2_1/c.", "The magnetic order is undecided, since the lowest states are too close to rank with confidence."]}, "run_times": {"this_property": ["Our DFT code, r²SCAN single point with Bader charges (10 atoms, 6×6×6 k-mesh, spin-polarised): 44 s on 4 vCPUs (Intel Xeon)."]}}